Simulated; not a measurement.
{"property": "adsorption energy beyond DFT", "adsorbate": "CO", "adsorbate_name": "carbon monoxide", "adsorbate_formula": "CO", "surface": "bare Pd(111)", "series": ["Adsorption of light diatomic gases on bare Pd(111), changing the molecule", "Adsorption of CO on the close-packed faces of bare metals, changing the metal"], "definition": "The energy of the slab with one adsorbate, less those of the relaxed clean slab and the free adsorbate, so that a negative one means binding. It has no zero-point, thermal or spin–orbit term.", "slab": "The slab was cut from the bulk crystal, with 4 atomic layers. The lowest 2 are held at the bulk's places. Its cell has 64 Pd, and one adsorbate on one side, which is 0.95 per nm².", "structures": "A value beyond DFT is from single points on r²SCAN+rVV10's lattice and structures, and not at its own minimum. The structure with the adsorbate is the lowest found in which it stays whole, from poses that learned potentials proposed. Its C is bonded to 3 Pd of the surface, in a hollow with no atom of the next layer beneath it.", "methods": {"RPA": "Exact exchange and the RPA's correlation on PBEsol's orbitals, with PAW, cutoffs of 570 eV for the orbitals and 200 eV for the response, and the DFT code's own corrections for that cutoff and for the mesh. It takes the whole slab, without spin, in a cell 22 Å high, with a shifted 2×2 mesh, and the free adsorbate in a box. The slab has Fermi–Dirac smearing of 0.1 eV.", "the functionals": "Plane-wave PAW DFT, with a dipole correction and Gaussian smearing of 0.2 eV, extrapolated to none. r²SCAN+rVV10 relaxed the slabs at a cutoff of 570 eV with a shifted 2×2 mesh, and their energies are single points with a shifted 3×3 mesh. rev-vdW-DF2, vdW-DF2 and RPBE each relaxed the lowest structure and its references again, with no search of its own (so a looser form may be lower in it) and with the slab scaled to its own lattice, at 510 eV (570 for vdW-DF2). The free adsorbate is in a box, at Γ with 0.01 eV of smearing. The DFT code's cutoffs are the middle of a smooth edge, and its single points have its search for lower electronic states. The slab's runs have no spin, though r²SCAN+rVV10 would lower the clean one's free energy at this smearing by 0.43 eV by making it magnetic, which is probably an artefact."}, "known_errors": {"beyond DFT": "Against 14 measured energies of H, O, I, CH₃, CO and NO on late transition metals, RPA erred by 0.12 eV (6%) on average, which met our marks; r²SCAN+rVV10 erred by 0.54 eV (27%) in the same cases. In tests of convergence alone, a finer mesh or a higher response cutoff moved the RPA by 0.01 eV (1%) on average.", "the functionals": "Against 21 measured energies of atoms, CH₃, CO and NO on late transition metals, most at a higher coverage than ours, r²SCAN+rVV10 failed our check. It missed them by 0.55 eV on average (23% of their mean), always binding too strongly, and changes between like cases by 0.14 eV (38%). The other methods' errors in the energies were 20% in rev-vdW-DF2, 8% in vdW-DF2 and 8% in RPBE. For CO and NO alone r²SCAN+rVV10's error was 51%, and it put CO on another site on 4 of 5 metals where it is measured on top. Against the RPA on its own structures, on Cu, Ru, Mo and TiN, r²SCAN+rVV10 bound molecules more strongly by 0.42 eV on average (44%, in 38 cases), and atoms and radicals by 0.45 eV (12%, in 17). rev-vdW-DF2 did so by 21% and 13%. In 70 random cases, two searches that were at least as thorough as this one differed by over 0.05 eV in five (by up to 1.2 eV, or about 50%), and in a sixth only one of them found a minimum with the molecule whole. So a lower structure is missed in a few per cent or more. In 25 cases, 1.3 to 2 times the area moved the energy by 0.02 eV on average (1%), and 0.19 at most. On ten metallic faces two more held layers moved CO's and O's energies by 0.06 eV on average (2%), and by 0.13 at most."}, "adsorption_energy_eV": {"RPA": -1.48, "r²SCAN+rVV10": -2.35, "rev-vdW-DF2": -2.12, "vdW-DF2": -1.38, "RPBE": -1.65}, "agreement": "All the methods agree on the sign.", "structure": {"about": "In Å, from the slab's nearest atom, with z along the outward normal.", "cell_ang": [[11.004, 0.0, 0.0], [-5.502, 9.529, 0.0], [0.0, 0.0, 24.0]], "adsorbate": ["C -1.40 -0.80 1.27", "O -1.40 -0.79 2.44"], "nearest_atoms_of_the_slab": ["Pd 0.00 0.00 0.00", "Pd -1.39 -2.41 0.01", "Pd -2.79 0.00 0.00", "Pd -1.40 2.41 -0.08", "Pd -4.18 -2.41 -0.08", "Pd 1.39 -2.41 -0.07", "Pd -1.40 0.79 -2.32", "Pd -2.77 -1.59 -2.31", "Pd -0.02 -1.59 -2.32", "Pd -4.15 2.37 -0.08"]}, "run_times": ["the RPA on PBEsol's orbitals, in the DFT code, 2 runs (64 to 66 atoms): 183 to 197 s each on one H100.", "the RPA on PBEsol's orbitals, for the free adsorbate, in the DFT code (2 atoms): 14 s on one H200."]}